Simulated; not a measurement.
{"formula": "LiBeN", "space_group": "P2_1/c", "property": "point defect", "of": {"defect": "Be vacancy"}, "method": {"name": "r²SCAN supercell at one k-point, searched from several starting structures in PBEsol, corrected for its size, and set against HSE06's band edges", "program": "VASP 6.6.1, with our DFT code for the band edges and the permittivity, and pydefect 0.10.1 for the correction", "known_error": "This sort of defect wasn't checked systematically, but donors' levels deeper than 0.1 eV were 0.4 eV from measured ones on average, and anion vacancies' 0.6 eV, and localised holes were up to 0.8 eV too deep; formation energies were 0.5 eV off for Schottky and Frenkel pairs, nearly all in halides, and a like calculation of neutral oxygen vacancies was 0.8 eV off."}, "notes": ["Charges from +4 to −2 were calculated, in a supercell of 96 atoms whose images lie 9.8 Å apart. There, at one mean-value k-point, away from Γ, VASP relaxed 33 defect structures with PBEsol, and then, with r²SCAN, the best at each charge that the defect held. A relaxation stops, often at its first step in the second functional, once it is predicted to gain under 4 meV more in the first or 8 meV in the second, and that gain is counted. One that runs out of steps may have up to 50 meV left. The size correction (after Kumagai and Oba) uses a static permittivity of 7.2 to 10.4 by axis.", "Aligned by the mean electrostatic potential, HSE06's valence-band top lies 0.66 eV below r²SCAN's, and its conduction-band bottom 0.01 eV below r²SCAN's, whose gap is 3.25 eV with the supercell's settings. Unless it is said below, a deep level stays put while those edges move, so its depth changes by that edge's shift.", "At a charge of 0 or above, the vacancy's holes can bond the anions around it in many ways. So further starting structures brought those anions together, or moved one towards the empty site. The most promising new structures, if any, were also relaxed in r²SCAN, and count where it finds them clearly lower. A still lower one isn't ruled out.", "The remaining notes are on the crystal's structure and ground state.", "The gap in r²SCAN is typically 20 to 30% too narrow, by our tests."], "caution": "Some of these results are doubtful; see the notes after them.", "values": {"host_band_gap_eV": 3.9, "stable_charges": null, "transition_levels": [{"charges": "+3/+2", "above_valence_band_eV": null, "below_conduction_band_eV": null}, {"charges": "+2/0", "above_valence_band_eV": null, "below_conduction_band_eV": null}, {"charges": "0/-1", "above_valence_band_eV": null, "below_conduction_band_eV": null}, {"charges": "-1/-2", "above_valence_band_eV": 2.14, "below_conduction_band_eV": 1.76, "kind": "hole localised at the defect"}], "formation_energy_with_fermi_level_at_valence_band_top_eV": {"+4": 1.9, "+3": 1.77, "+2": null, "0": 3.86, "-1": 5.28, "-2": 7.42}, "formation_energy_with_fermi_level_in_mid_gap_eV": 3.33, "growth_for_these_energies": {"favours_the_defect": "most", "chemical_potentials_from_elements_at_0_K_eV": {"Be": -1.68}, "in_equilibrium_with": ["N₂ gas at 1000 K and 1 bar", "solid Li₄BeN₂ from OQMD"]}, "opposite_growth": {"chemical_potentials_from_elements_at_0_K_eV": {"Be": -0.1}, "in_equilibrium_with": ["elemental Li", "solid Be₃N₂ from the Materials Project"], "adds_to_formation_energy_eV": 1.58}, "unpaired_electrons": {"+3": 1, "+2": 0, "0": 2, "-1": 1, "-2": 0}, "capture_of_a_carrier": {"charge_before": -1, "captures": "electron", "zero_phonon_line_eV": 1.76, "relaxation_energy_eV": 0.66, "mean_phonon_energy_meV": 91, "huang_rhys_factor": 7.2, "classical_barrier_to_nonradiative_capture_eV": 0.46, "emission_peak_if_radiative_eV": 1.1, "emission_width_at_300_K_eV": 0.59}}, "structure": {"cell": {"a": 4.518, "b": 4.722, "c": 5.777, "beta": 125.09}, "sites": [["Li", "4e", 0.1763, 0.042, 0.4119], ["Be", "4e", 0.4189, 0.6073, 0.6071], ["N", "4e", 0.3482, 0.6958, 0.3001]], "relaxed_in": "r²SCAN", "starting_structure": "a measured one from the Crystallography Open Database"}, "ground_state": {"method": "r²SCAN", "program": "our DFT code", "energy_above_hull_meV_per_atom": 0, "magnetic_order": "none"}, "notes_on_the_results": {"notes": ["The level (0/−1) isn't settled, since if the localised hole comes out too deep, it comes out too near the valence band. The crossing (0/−2) doesn't depend on that, and lies 1.78 eV above the valence-band top. At the level (−1/−2) the hole is localised on a single N (one with 2 Be and 4 Li neighbours). Its energy is taken from the orbital that it empties, in the distorted cell with that orbital filled, since r²SCAN would spread it out, and moves with the valence-band top from r²SCAN to HSE06.", "At a charge of −2, its 3 nearest N (at first 1.62 to 1.67 Å away) move about 0.2 Å outwards. At a charge of 0, with two unpaired electrons and 71% of the atoms' spin on three N, its 3 nearest N (at first 1.62 to 1.67 Å away) move about 0.15 Å outwards. At a charge of +3, with one unpaired electron and 60% of the atoms' spin on one N, one N atom nearby moves 1.7 Å, into the empty site, and then has 2 N at 1.44 Å. At a charge of −1 the defect has the localised hole. 55% of its orbital is on one N, with 15% in all on two more N nearby. The first N's 2 bonds to Be, of 1.57 to 1.63 Å, lengthen by 0.03 Å, and its 4 bonds to Li, of 1.97 to 2.08 Å, lengthen by between 0.06 and 0.15 Å.", "At a charge of −1 the defect can capture an electron from the conduction-band bottom, which frees 1.76 eV. The atoms then move, by 1.0 amu^½ Å in mass-weighted distance, and give 0.66 eV to phonons, so the emission peaks at 1.10 eV. Of that relaxation, 0.24 eV is the correction for the cell's size, mostly for the ions' polarisation beyond it. The motion and its forces are only those within the cell. By the forces that set off that motion, the phonons' mean energy is 91 meV, and so the Huang–Rhys factor is 7.2. That makes the band 0.58 eV wide at half its height in the cold, and 0.59 eV at 300 K. The two states' parabolas cross 0.46 eV up, which is the classical barrier to capture without light. Any error in HSE06's gap passes into these energies. Stiff modes rule the phonons' mean energy, so the Huang–Rhys factor is a lower bound. In our tests in GaN, this method's emission peaks were 0.15 to 0.9 eV too low.", "The closed shell at a charge of +2 came out unstable beside a stable open one, from whose structure it wasn't started. So a lower form or spin of it may have been missed, and its energy and levels aren't settled. With the Fermi level at the conduction-band bottom, Li on Be's site and a distant vacancy of Li together cost 0.8 eV less, so there this vacancy may turn into such a pair.", "These numbers aren't settled, and are only for information. The charges that came out stable are +3, 0, −1 and −2. With the Fermi level at the valence-band top, the formation energy came out at 2.81 eV at a charge of +2. Counted from the valence-band top, the runs put the level (+3/0) at 0.70 eV and the level (0/−1) at 1.42 eV.", "With the Fermi level at the valence-band top, the formation energy is 4.79 eV at a charge of +1. By these runs that charge is never stable.", "N₂ is taken as no richer than at 1000 K and 1 bar, and all else is at 0 K. With the Fermi level less than 0.19 eV below the conduction-band bottom its energy is below zero, so it would form until it had pushed the Fermi level back.", "The size correction reaches 3.3 eV, so the energy at a charge of +4 and +3 is less sure. Its structure at a charge of +2 isn't described here, and may differ by bonds that are broken or made. Each charge's spin was chosen at a k-point that splits degenerate levels, and in PBEsol unless another came close there, so a higher one may be the true one. Only the nearest neighbours are listed, so longer bonds may be left out. HSE06 often makes so wide a gap too narrow, by a few tenths of an eV or, in the widest, by over 2 eV, so levels may lie further from one edge or both than is given, and one just inside the true gap may be missed. The edges' error also passes into the formation energies of charged states, and of those with a shallow or localised carrier.", "The remaining notes are on the crystal's structure and ground state.", "Only estimates put some other structures of this formula higher, so one may still be lower. They rest partly on a stored DFT result in our DFT code's r²SCAN+rVV10, shifted by a fit to the scale of our DFT code's r²SCAN, and partly on structures that a learned potential relaxed, and DFT didn't."]}, "run_times": {"this_property": ["Our DFT code, r²SCAN single point (12 atoms, 90 k-points): 7 s on 4 vCPUs (AMD EPYC).", "Our DFT code, HSE06 single point with band energies (12 atoms, 48 k-points, bands at 1 k-point): 16 s on 16 vCPUs (AMD EPYC).", "Our DFT code, r²SCAN single point with band energies (12 atoms, 180 k-points, bands at 4 k-points): 7 s on 4 vCPUs (AMD EPYC).", "Our DFT code, r²SCAN DFPT Γ-point phonons, permittivity and Born charges with their ground state (12 atoms, 90 k-points, further k-points of its own for the field's response): 19 s on 16 vCPUs (AMD EPYC).", "pydefect, finite-size charge corrections, 36 runs: 2 to 8 s each on 4 vCPUs (AMD EPYC), summing to 1.9 min.", "Its runs, timed or not, include those on the perfect crystal, and any on an element, but not those behind its hull of competing phases."]}}